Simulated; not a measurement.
{"formula": "KCuHfTe2S", "space_group": "Cmcm", "property": "relaxed structure and formation energy", "method": {"name": "r²SCAN+rVV10", "program": "dft"}, "notes": ["A learned potential took the relaxation's first steps, and DFT finished it. No distortion of lower symmetry was looked for, except any that an order of spins or orbitals brings, so the crystal may be unstable against one.", "The values with spin–orbit coupling rest on a further run, with no atom moved. All the others leave it out.", "The hull is built from a list of measured and predicted phases of these elements, in the same method. Most of those were relaxed by a learned potential and then loosely by DFT, which in a few left the potential's cell as it was.", "In our tests the cohesive energies of 22 transition metals missed by 0.4 eV per atom on average, and a compound carries its elements' errors in proportion.", "Our list of phases has no other structure of this formula, so none was compared.", "Its two gaps alone don't show whether spin–orbit coupling has inverted the bands.", "r²SCAN+rVV10 puts Cu's and Ag's filled d levels too high, so such a compound's gap is typically 0.6 to 1.1 eV too narrow, and can close."], "caution": "Some of these results are doubtful; see the notes after them.", "values": {"formation_energy_eV_per_atom": -1.069, "energy_above_hull_meV_per_atom": 28, "cohesive_energy_eV_per_atom": 4.37, "band_gap_eV": 0.14, "gap_is_direct": true, "least_direct_gap_eV": 0.14, "density_g_per_cm3": 6.18, "volume_Å3_per_atom": 25.46, "magnetic_order": "none", "formation_energy_with_spin_orbit_eV_per_atom": -1.063, "band_gap_with_spin_orbit_eV": 0.07, "least_direct_gap_with_spin_orbit_eV": 0.07, "dimensions_of_bonding": 3, "is_polar": false, "nearest_neighbours_Å": {"Cu–S": 2.33, "Cu–Te": 2.57, "Hf–S": 2.64, "K–S": 3.32}, "neighbours": {"K": "2 S at 3.32 Å and 6 Te (2 at 3.35 and 4 at 3.55 Å)", "Cu": "2 S at 2.33 Å (118° apart), 2 Te at 2.57 Å and 4 Hf at 3.25 Å [CuS₂Te₂ tetrahedron, angles 103 to 118°]", "Hf": "2 S at 2.64 Å, 4 Te at 2.88 Å and 4 Cu at 3.25 Å [HfS₂Te₄ octahedron]", "Te": "1 Cu at 2.57 Å, 2 Hf at 2.88 Å and 3 K (1 at 3.35 and 2 at 3.55 Å)", "S": "2 Cu at 2.33 Å (118° apart), 2 Hf at 2.64 Å and 2 K at 3.32 Å"}, "shortest_distances_of_other_pairs_Å": {"K–Cu": 3.86, "K–K": 3.98, "Cu–Cu": 3.98, "Hf–Hf": 3.98}, "lowest_mixture_of_other_formulas": [{"formula": "KCuHfTe3", "space_group": "P2_1/m", "share_of_atoms": 0.667, "formation_energy_eV_per_atom": -0.902, "structure_is_from": "OQMD"}, {"formula": "KCuHfS3", "space_group": "Cmcm", "share_of_atoms": 0.333, "formation_energy_eV_per_atom": -1.488, "structure_is_from": "the Materials Project"}], "energy_above_that_mixture_meV_per_atom": 28}, "structure": {"cell": {"a": 3.983, "b": 15.179, "c": 10.107}, "sites": [["K", "4c", 0, 0.2738, 0.25], ["Cu", "4c", 0, 0.528, 0.25], ["Hf", "4a", 0, 0, 0], ["Te", "8f", 0, 0.3669, 0.5502], ["S", "4c", 0, 0.9488, 0.25]], "relaxed_in": "r²SCAN+rVV10", "before_relaxation": {"source": "a calculated one from the Open Quantum Materials Database", "space_group": "Cmcm", "cell": {"a": 4.012, "b": 15.667, "c": 10.112}, "sites": [["K", "4c", 0, 0.2659, 0.25], ["Cu", "4c", 0, 0.5289, 0.25], ["Hf", "4a", 0, 0, 0], ["Te", "8f", 0, 0.3696, 0.5461], ["S", "4c", 0, 0.9516, 0.25]]}}, "notes_on_the_results": {"notes": ["With a gap as narrow as this crystal's, r²SCAN+rVV10 can put the wrong valley lowest, as it does in Ge.", "Through its 2 Te and 2 S, Cu shares edges with 4 Hf, and corners with 2 Cu (Cu–S–Cu 118°). Through its 4 Te and 2 S, Hf shares edges with 4 Cu and 2 Hf, and corners with 2 Hf (Hf–S–Hf 146°). That count leaves out K.", "The formation energy is relative to bcc K, fcc Cu, hcp Hf, trigonal Te and orthorhombic S₈.", "No moments survive from a start with parallel spins.", "The band gap is direct, at Γ."], "on_the_method": {"known_error": "On compounds with a large volume per atom in our tests, it missed measured formation enthalpies by 0.06 eV per atom and volumes by 1.7% on average. Its competing phases and elements may have used any of our builds. Put on one zero, their energies agreed within 0.13 meV per atom in nine of ten, but about one magnetic run in fifty ended in another state."}}, "run_times": {"relaxation_and_ground_state": ["The learned potential PET-MAD, first guess at the structure, which DFT may not use (12 atoms): 24 s on 4 vCPUs (Intel Xeon).", "r²SCAN+rVV10 single point, 6 runs (12 atoms): from 15 s (40 k-points) to 32 s (120 k-points) on 4 vCPUs (Intel Xeon), summing to 2.6 min.", "r²SCAN+rVV10 relaxation (12 atoms, 81 k-points, 7 steps): 17 s on 16 vCPUs (Intel Xeon).", "r²SCAN+rVV10 single point with band energies (12 atoms, 80 k-points, bands at 99 k-points): 10 s on 16 vCPUs (AMD EPYC).", "r²SCAN+rVV10 single point with band energies (12 atoms, 80 k-points, bands at 8 k-points): 21 s on 4 vCPUs (Intel Xeon).", "r²SCAN+rVV10+SOC single point with band energies, 2 runs (12 atoms, 40 k-points): 25 s (bands at 8 k-points) and 41 s (with a search for the band edges over many further k-points) on 16 vCPUs (Intel Xeon).", "Together these used 38 vCPU-minutes."]}}